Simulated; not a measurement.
{"formula": "Zn4P6ON12", "space_group": "I-43m", "property": "surface energy and band edges", "of": {"face": "(1 1 0)", "terminations": ["2 P, with 3 N at 0.10 Å beneath it as cut", "Zn2ON2, with P2N3 at 1.48 Å beneath it as cut"]}, "method": {"name": "r²SCAN on a slab", "program": "dft"}, "notes": ["The cut breaks 4.4 P–N (1.63 Å), 4.4 Zn–N (2.03 Å) and 2.2 Zn–O (2.06 Å) bonds per nm², for the two new faces together.", "The slab's two sides differ, so its energy and stress are their means, and any pair of numbers is in the order of the terminations.", "The slab is bare and stoichiometric. A learned potential (PET-OMat) chose its cut.", "The remaining notes are on the crystal's structure and ground state.", "The gap in r²SCAN is typically 20 to 30% too narrow, by our tests."], "caution": "Some of these results are doubtful; see the notes after them.", "values": {"mean_surface_energy_J_per_m2": null, "ionisation_energy_eV": null, "electron_affinity_eV": null}, "structure": {"cell": {"a": 8.023}, "sites": [["Zn", "8c", 0.1483, 0.1483, 0.1483], ["P", "12d", 0.25, 0.5, 0], ["O", "2a", 0, 0, 0], ["N", "24g", 0.1374, 0.1374, 0.4015]], "relaxed_in": "r²SCAN", "starting_structure": "a calculated one from the Materials Project", "slab": {"atoms": 69, "thickness_A": 17.0, "surface_cell": {"a": 6.95, "b": 6.95, "gamma": 109.5}}}, "ground_state": {"method": "r²SCAN", "program": "dft", "energy_above_hull_meV_per_atom": 0, "magnetic_order": "none"}, "notes_on_the_results": {"notes": ["As cut, the slab has an electric field inside, from a polar cut or from charge that passes between its sides, and it wasn't relaxed. Another termination of this face needn't have one. Such a field tilts a slab's levels, and makes its energy depend on its thickness. So its figures are unreliable, and none is given as a value."], "on_the_method": {"known_error": "None applies, since it gives no value."}}, "run_times": {"this_property": ["The learned potential PET-OMat, first guess at the structure, which DFT may not use (23 atoms): 10 s on 4 vCPUs (AMD EPYC).", "The learned potential PET-OMat, screening and relaxations of candidate slabs, 5 runs: from 2.4 min (at most 128 atoms, 1 face) to 14 min (at most 128 atoms, 6 faces) on 16 vCPUs (AMD EPYC), summing to 36 min.", "r²SCAN single point, 19 runs: from 10 s (92 atoms, 2 k-points, cell with vacuum) to 6.3 min (138 atoms, 40 k-points, cell with vacuum) on 16 vCPUs (AMD EPYC), summing to 31 min.", "r²SCAN single point, 6 runs: from 11 s (23 atoms, 54 k-points) to 48 s (46 atoms, 30 k-points) on 4 vCPUs (AMD EPYC), summing to 2.7 min.", "r²SCAN relaxation in a fixed cell, 7 runs (cell with vacuum): from 22 s (69 atoms, 4 k-points, 8 steps) to 6.5 min (138 atoms, 24 k-points, 8 steps) on 16 vCPUs (AMD EPYC), summing to 14 min.", "r²SCAN single point with band energies, 2 runs (cell with vacuum): 92 s (115 atoms, 16 k-points, bands at 16 k-points) and 2.4 min (138 atoms, 6 k-points, bands at 17 k-points) on 16 vCPUs (AMD EPYC).", "r²SCAN single point with band energies (23 atoms, 3×3×3 k-mesh, bands at 1 k-point): 9 s on 4 vCPUs (AMD EPYC).", "HSE06 single point with band energies (23 atoms, 3×3×3 k-mesh, bands at 4 k-points): 20 s on 16 vCPUs (AMD EPYC).", "HSE06 single point, 3 runs (cell with vacuum): from 62 s (69 atoms, 4 k-points) to 3.7 min (92 atoms, 6 k-points) on 16 vCPUs (AMD EPYC), summing to 5.9 min.", "Together these used 24 vCPU-hours.", "These runs were for 6 cuts of its faces together."]}}